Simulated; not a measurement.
{"property": "capture of carriers at a defect's level", "host": "anatase TiO₂", "formula": "TiO2", "space_group": "I4_1/amd", "defect": "Sc on a site of Ti", "symbol": "Sc_Ti", "level": "(+1/0)", "series": ["Capture at the levels of Sc_Ti in anatase TiO₂", "Capture at the (+1/0) level of Sc_Ti in anatase TiO₂, alone and with a neighbouring defect", "Capture at the (+1/0) level of defects on a site of Ti in anatase TiO₂", "Capture at the (+1/0) level of Sc on a cation's site, in several hosts"], "method": "Every value is calculated by DFT, and not measured, in our plane-wave PAW DFT code. Each is under its method's name: the screened hybrid HSE06; DD-r²SCAN, which is r²SCAN with a share of 1/ε∞ = 0.166 of unscreened exact exchange; the middle-range hybrid HISS; or plain r²SCAN, whose gap is too narrow. The cell has 162 sites, on r²SCAN's lattice, with one mean-value k-point and smooth cutoffs centred on 510 eV (HSE06 and HISS) and 540 eV (DD-r²SCAN and r²SCAN). Each charge's start came from a search of many sites, shapes and spins in r²SCAN and HSE06. HSE06 relaxed those starts. To find two states that a downhill path joins, one charge's structure is then given the other charge and relaxed. Each method relaxed both states at those spins, and followed each along the line through the minima, with closed shells kept unpolarised. Lower electronic states were searched for at both minima's structures, and not at the other points. The points take a looser SCF tolerance than the default, which moved a test's energy by under 0.2 meV. Where the carrier leaves its orbital on the defect, the difference of the two curves is extended as a straight line. Levels have Kumagai and Oba's correction (Phys. Rev. B 89, 195205), and count from that method's own band edges. The ions beyond the cell are added, as a second vibration that a point charge displaces, to the relaxation energies, Huang–Rhys factors, light, barriers and cross-sections. Cross-sections follow Alkauskas, Yan and Van de Walle (Phys. Rev. B 90, 075202), on each method's anharmonic curves. All take HSE06's electron–phonon coupling with the bands within 26 meV of the edge, uncorrected for the cell's charge, and a point charge's Sommerfeld factor at HSE06's harmonic mean mass. That analysis is by our own code. There is no spin–orbit coupling, dispersion term, vibrational entropy or narrowing of the gap by vibrations.", "lab_check": {"result": "This kind missed most of the marks that were set before it was compared with measurements. Only its levels passed. The figures are HSE06's, mostly for Si, Ge and GaN, and no gate oxide or silicon nitride was checked.", "levels": "Passed in HSE06 and DD-r²SCAN, and missed in the other two. 55 of 57 were found, and missed by 0.13 eV on average (10% of the gap), and by up to 0.67. DD-r²SCAN's missed by 0.13, HISS's by 0.18 and r²SCAN's by 0.28. Differences within a host missed by 0.14 eV, which is 90% of their mean size, though those over 0.2 eV had the right sign in 93% of pairs. The only three in oxides (Ga₂O₃ and ZnO) were all about 0.4 eV too shallow (34 to 71% of their depth). HSE06's gaps of GaN and AlN are 8% too narrow, and the other hybrids' 5 to 16% too wide. Oxides' gaps may be further off.", "relaxation_energies": "Missed. 20 were too large by 0.17 eV on average (53% of the measured mean), as an offset and not a factor, and the other hybrids' were larger still. In GaN about 0.07 eV of that comes from how the measured ones are defined. Changes within a host were good to 28%, and those over 0.1 eV had the right sign in 96% of pairs. Ten phonon energies were 37% too low, largely as they leave out the ions beyond the cell.", "light": "Missed. All 16 energies were too low, by 0.45 eV on average (17%; DD-r²SCAN's missed by 12% and HISS's by 11%) and by up to 1.3 in ZnO, though changes over 0.2 eV within a host all had the right sign. Ten widths in GaN were within 11% on average, but their order was unreliable.", "cross_sections": "Missed badly. 30 of 44 got a value. The 16 that release under three times their relaxation energy were off by a median factor of 10, and by up to 10⁵. The other 14 were off by a median factor of about 6,000, and by up to 10¹⁰ or more, nearly all too low, as were all 7 at attractive centres.", "barriers": "Missed. The cross-sections' own had a value for only 11, which missed by 0.02 eV on average, or as much as their size. Of the 16 classical barriers on the curves, 8 were under 0.1 eV, and the rest were 0.12 to 2.3 eV. So a high barrier or a small cross-section here doesn't show that the real capture is slow."}, "known_error": "A random sample, of 69 levels of 25 defects, was repeated in HSE06 in a cell about twice as large, at one k-point. In gaps over 2 eV the levels moved by 0.3% of the gap on average, the relaxation energies by 1.5% of their mean and the barriers by 5% of theirs. In narrower gaps those were 1.3%, 7% and 27%, the last mostly in a few cases. Cross-sections typically moved under twofold, but at worst by over 10⁵ (in Ge). By the later, fuller set of those repeats, about one in nine distances between the minima, and one in seven Huang–Rhys factors, moved by 10% or more. Searching 26 crossings in all coordinates changed their barriers by about 20% of their mean, and lowered 5 by over 0.1 eV. In a small cell, VASP's HSE06 repeated 172 sums of the two relaxation energies to 0.3% of their mean in the wider gaps, and to 0.5% in the narrower. In one more it ended in another electronic state, and was 55% higher. A barrier that rests on an extended curve is rough. Searching 47 defects again, with three times the random moves, found a state that was over 0.1 eV lower at 5 of their 154 stable charges (3%), all in oxides.", "definitions": "Q is the mass-weighted distance along the straight line from the higher charge's minimum (x = 0) to the lower's (x = 1). A charge's relaxation energy is its energy at the other's structure above its own minimum. Its phonon energy is from the cell's curvature along Q about that minimum, and its Huang–Rhys factor counts the phonons in its relaxation. A barrier on the curves is the least classical energy at which the two states meet, with the carrier at its band's edge. Tunnelling or a crossing off the line can make a real activation energy far lower, and a repulsive centre's field adds to it. Marcus's is (released − λ)²/4λ, for the mean relaxation energy λ, where the two are within twofold. A capture is inverted if it releases more than the final charge's relaxation energy. Light's energies are vertical ones, between the level and that band's edge. They're given where they lie in the gap and both charges keep the carrier on the defect, and don't show that it glows. A width is at half height, for a Gaussian. It takes one vibration along the line for all those in the cell, and so is narrower than they would give wherever soft and stiff ones both take part. A cross-section is for direct capture by many phonons alone, into one final structure, and is the coefficient over √(3kT/m), with the density-of-states mass. It leaves out capture through excited or hydrogen-like states, other vibrations, Auger capture and light, so a real one can be far larger. The carrier is taken to be in its band, though many oxides trap holes by themselves. A host's atom between the sites, with an empty site beside it, has sometimes just swung aside by about 1 Å, with its bonds whole. A small v is a vacancy.", "notes_with_values_in_HSE06_unless_they_name_another_method": ["In this host HSE06 traps a hole with no defect, about 0.51 eV from its band's edge. So a defect binds one only by as much as its level is deeper than that.", "Some of these results are doubtful; see the notes after them."], "band_gap_eV": {"HSE06": 3.68, "DD-r²SCAN": 3.97, "HISS": 4.47, "r²SCAN": 2.52}, "level_above_valence_band_eV": {"HSE06": 0.69, "DD-r²SCAN": 0.89, "HISS": 1.26, "r²SCAN": 0.02}, "distance_between_the_minima_u½Å": {"HSE06": 2.51, "DD-r²SCAN": 2.5, "HISS": 2.64, "r²SCAN": 2.1}, "longest_move_of_an_atom_Å": {"HSE06": 0.21, "DD-r²SCAN": 0.2, "HISS": 0.22, "r²SCAN": 0.16}, "part_of_each_relaxation_energy_from_ions_beyond_the_cell_eV": 0.24, "states": [{"charge": 1, "net_spin_μB": 0, "structure_in_HSE06": "One Sc lies on a 6-fold site of Ti, with 6 O at 2.04 to 2.21 Å.", "relaxation_is_a_rough_one_from_an_extended_curve_in": "HSE06, DD-r²SCAN and r²SCAN", "relaxation_energy_eV": {"HSE06": 1.14, "DD-r²SCAN": 1.19, "HISS": 1.51, "r²SCAN": 0.68}, "phonon_energy_meV": {"HSE06": 38, "DD-r²SCAN": 39, "HISS": 41, "r²SCAN": 33}, "Huang_Rhys_factor": {"HSE06": 26.0, "DD-r²SCAN": 27.0, "HISS": 34.0, "r²SCAN": 16.0}}, {"charge": 0, "net_spin_μB": 1, "structure_in_HSE06": "One Sc lies on a 6-fold site of Ti, with 6 O at 2.02 to 2.24 Å.", "relaxation_energy_eV": {"HSE06": 1.47, "DD-r²SCAN": 1.48, "HISS": 1.65}, "phonon_energy_meV": {"HSE06": 43, "DD-r²SCAN": 43, "HISS": 44, "r²SCAN": 43}, "Huang_Rhys_factor": {"HSE06": 31.0, "DD-r²SCAN": 31.0, "HISS": 34.0, "r²SCAN": 20.0}}], "electron_capture": {"reaction": "Sc_Ti(+1) + e⁻ → Sc_Ti(0)", "centre": "attractive", "energy_released_eV": {"HSE06": 2.98, "DD-r²SCAN": 3.08, "HISS": 3.2, "r²SCAN": 2.51}, "barrier_rests_on_an_extended_curve_in": "HSE06, DD-r²SCAN, HISS and r²SCAN", "barrier_on_the_curves_eV": {"r²SCAN": "0.4 to 0.6, by whether the extension is straight or follows the carrier's eigenvalue, whose 0.4 is usually the nearer"}, "Marcus's_barrier_eV": {"HSE06": 0.54, "DD-r²SCAN": 0.57, "HISS": 0.41, "r²SCAN": 0.83}, "emitted_light_eV": {"HSE06": 1.52, "DD-r²SCAN": 1.6, "HISS": 1.55, "r²SCAN": 1.51}, "its_width_at_0_K_eV": {"HSE06": 0.63, "DD-r²SCAN": 0.63, "HISS": 0.65}, "doubts_on_the_cross_section": "The coupling along the line is very weak, as it is where symmetry forbids it, so other vibrations, or a band just past the edge, may carry the capture. An attractive centre often captures much faster through its hydrogen-like states.", "direct_multiphonon_cross_section_at_300_K_cm²": {"HSE06": "under 1e-24", "DD-r²SCAN": "under 1e-24", "HISS": "under 1e-24"}, "in_HSE06": {"coupling_eV_per_u½Å": 0.0, "coupling_taken_at": "Sc_Ti(+1)", "Sommerfeld_factor_at_300_K": 2.9}}, "hole_capture": {"reaction": "Sc_Ti(0) + h⁺ → Sc_Ti(+1)", "centre": "neutral", "energy_released_eV": {"HSE06": 0.69, "DD-r²SCAN": 0.89, "HISS": 1.26, "r²SCAN": 0.02}, "barrier_rests_on_an_extended_curve_in": "HSE06, DD-r²SCAN, HISS and r²SCAN", "barrier_on_the_curves_eV": {"HSE06": 0.06, "DD-r²SCAN": 0.03, "HISS": 0.02}, "Marcus's_barrier_eV": {"HSE06": 0.07, "DD-r²SCAN": 0.04, "HISS": 0.02, "r²SCAN": 0.2}, "absorbed_light_that_frees_the_carrier_eV": {"HSE06": 2.16, "DD-r²SCAN": 2.37, "HISS": 2.92, "r²SCAN": 1.01}, "direct_multiphonon_cross_section_at_300_K_cm²": {"HSE06": 2.8e-15, "DD-r²SCAN": 8.8e-15, "HISS": 1e-14, "r²SCAN": 1.4e-17}, "its_range_among_the_hybrids_in_decades": 0.6, "in_HSE06": {"coupling_eV_per_u½Å": 0.034, "coupling_taken_at": "Sc_Ti(+1)", "Sommerfeld_factor_at_300_K": 1.0, "coefficient_at_300_K_cm³_per_s": 2.7e-08, "cross_section_cm²": {"150 K": 2.8e-15, "450 K": 2.9e-15}, "its_activation_energy_near_300_K_eV": 0.0}}, "agreement_between_methods": {"the_level_lies": {"in the gap's lower half": "HSE06, DD-r²SCAN, HISS and r²SCAN"}, "the_lower_barrier_on_the_curves_is": {"the hole's": "HSE06, DD-r²SCAN and HISS"}, "the_electron's_capture_is": {"inverted": "HSE06, DD-r²SCAN, HISS and r²SCAN"}, "the_hole's_capture_is": {"not inverted": "HSE06, DD-r²SCAN, HISS and r²SCAN"}, "range_of_λ_among_the_hybrids_as_percent_of_its_mean": 20}, "atoms_in_HSE06": {"orbital_that_takes_the_carrier": "By Löwdin's projections at x = 0.5 and one k-point, which can make like atoms differ, it has 64% on O5 (mostly p), 5% on O7 (mostly p) and 5% on O10 (mostly p), and 2% on the half of the atoms that is furthest from the defect.", "bonds_and_near_distances_that_change_most_Å_from_+1_to_0": ["Ti1–O5 2.099 → 1.913", "Ti2–O5 2.096 → 1.911", "Ti1–O12 1.825 → 1.975", "Ti2–O11 1.824 → 1.973", "O5–Sc1 2.212 → 2.070", "Ti3–O13 1.886 → 1.960"], "columns": "atom | place at x = 0, in Å from the defect's middle | move to x = 1, in Å | moments at x = 0 and 1, in μB | Bader charges likewise", "nearest_atoms": ["Sc1 | 0.00 0.00 0.00 | 0.00 0.00 -0.01 | 0.00 0.01 | 2.19 2.17", "O1 | 1.97 0.00 0.52 | 0.01 0.00 0.01 | -0.01 0.01 | -1.25 -1.24", "O2 | 0.00 -1.97 -0.52 | 0.00 0.00 0.04 | 0.01 0.00 | -1.25 -1.24", "O3 | 0.00 1.98 -0.51 | 0.00 0.00 0.04 | 0.00 0.00 | -1.25 -1.24", "O4 | -1.98 0.00 0.51 | -0.01 0.00 0.01 | 0.00 0.01 | -1.25 -1.24", "O5 | 0.00 0.00 -2.21 | 0.00 0.00 0.13 | 0.82 0.00 | -0.79 -1.24", "O6 | 0.00 0.00 2.21 | 0.00 0.00 0.02 | -0.82 0.82 | -0.79 -0.79", "Ti1 | -0.01 2.09 -2.44 | 0.00 -0.20 0.03 | 0.00 0.00 | 2.43 2.45", "Ti2 | 0.00 -2.08 -2.45 | 0.00 0.20 0.04 | 0.00 0.00 | 2.43 2.45", "O7 | -1.87 1.85 -2.80 | -0.02 0.06 -0.02 | 0.04 0.00 | -1.22 -1.23", "O8 | 1.86 1.84 -2.81 | 0.02 0.06 -0.01 | 0.04 0.00 | -1.22 -1.23", "O9 | -1.87 -1.85 -2.81 | -0.02 -0.06 -0.01 | 0.04 0.00 | -1.22 -1.23", "O10 | 1.87 -1.85 -2.81 | 0.02 -0.05 -0.01 | 0.04 0.00 | -1.22 -1.23", "O11 | 0.00 -3.86 -2.04 | 0.00 0.04 0.02 | 0.00 0.00 | -1.21 -1.22", "O12 | 0.00 3.87 -2.04 | 0.00 -0.05 0.02 | 0.00 0.00 | -1.21 -1.22", "Ti3 | 0.00 5.76 -2.43 | 0.01 -0.10 0.01 | 0.00 0.00 | 2.46 2.45", "O13 | 0.00 7.60 -1.99 | 0.00 -0.02 0.00 | 0.00 0.00 | -1.22 -1.23"]}, "curves_in_HSE06": {"columns": "x | Q in u½Å | the cell's energy in eV above its own minimum, of Sc_Ti(+1) | of Sc_Ti(0). Brackets mark a point that the curve leaves out, as one charge's electrons are changing their state there or before it, and a dash one that wasn't obtained.", "points": ["-1.42 | -3.57 | 2.620 | (3.776)", "-1.07 | -2.68 | 1.416 | (2.589)", "-0.72 | -1.80 | 0.613 | (1.803)", "-0.36 | -0.91 | 0.153 | (1.360)", "0.00 | 0.00 | 0.000 | 1.225", "0.25 | 0.63 | 0.067 | 0.708", "0.50 | 1.26 | 0.257 | 0.325", "0.75 | 1.88 | 0.530 | 0.084", "1.00 | 2.51 | (0.743) | 0.000", "1.33 | 3.33 | (0.891) | 0.156", "1.63 | 4.10 | (1.335) | 0.619", "1.93 | 4.86 | – | 1.421", "2.24 | 5.61 | – | 2.622"]}, "host_crystal": {"primitive_cell_Å": ["-3.7775 0.0000 0.0000", "0.0000 -3.7775 0.0000", "1.8888 1.8888 4.7904"], "supercell_matrix": [[2, -1, 2], [1, -2, -2], [4, 1, 1]], "nearest_image_Å": 12.8, "means_over_directions_in_r²SCAN": {"optical_permittivity": 6.02, "static_permittivity": 47.8, "mean_longitudinal_optical_phonon_meV": 100}, "masses_of_one_band_and_valley_in_HSE06": {"electron": {"density_of_states": 0.86, "harmonic_mean": 0.61}, "hole": {"density_of_states": 1.5, "harmonic_mean": 1.4}}}, "notes_on_the_results": {"notes_with_values_in_HSE06_unless_they_name_another_method": ["The search for starts, in HSE06 or r²SCAN, met a state well under its own lowest Sc_Ti(+1), at this charge or another, in which the host had rearranged further or another defect had formed. That state wasn't taken as a start.", "In the search for starts Sc_Ti(+1) had another spin within 0.1 eV, so its spin is undecided.", "In r²SCAN the search's lowest Sc_Ti(+1) had a net spin of 2 μB, but that method's values here are at HSE06's spin.", "Sc_Ti(+1) has opposed moments, and may be a broken-symmetry stand-in for its true spin state.", "The search for starts, in HSE06 or r²SCAN, met a state well under its own lowest Sc_Ti(0), at this charge or another, in which the host had rearranged further or another defect had formed. That state wasn't taken as a start.", "In HSE06, DD-r²SCAN, HISS and r²SCAN Sc_Ti(0) changes its electronic state on the way to the conduction band, probably as its remaining hole hops to the carrier's atom. Its curve is extended from before that change.", "In HISS and r²SCAN the curves leave out one or more points at or between the minima, from where the energy or slope breaks from their trend, so barriers beyond that are less sure.", "With no defect, this host traps two holes in HSE06 as an O–O bond, and this level is little deeper than that, if at all. "]}, "run_times": ["HSE06 relaxation and search for lower electronic states in our DFT code, 3 runs (162 atoms): 31 to 45 s each on one H100.", "HSE06 in our DFT code: both charges' relaxations, the points of both curves, and the searches for lower electronic states (162 atoms): 236 s on one H100.", "HSE06 relaxation of the perfect supercell, and band edges in the primitive cell, in our DFT code (162 atoms): 15 s on one H100.", "HSE06 electron–phonon couplings with the band edges in our DFT code (162 atoms): 129 s on one H100.", "DD-r²SCAN in our DFT code: both charges' relaxations, the points of both curves, and the searches for lower electronic states (162 atoms): 320 s on one H100.", "DD-r²SCAN relaxation of the perfect supercell, and band edges in the primitive cell, in our DFT code (162 atoms): 18 s on one H100.", "HISS in our DFT code: both charges' relaxations, the points of both curves, and the searches for lower electronic states (162 atoms): 322 s on one H100.", "HISS relaxation of the perfect supercell, and band edges in the primitive cell, in our DFT code (162 atoms): 43 s on one H100.", "r²SCAN in our DFT code: both charges' relaxations, the points of both curves, and the searches for lower electronic states (162 atoms): 1,478 s on 32 vCPUs (AMD EPYC 9755).", "r²SCAN relaxation of the perfect supercell, and band edges in the primitive cell, in our DFT code (162 atoms): 27 s on 32 vCPUs (AMD EPYC 9755)."]}